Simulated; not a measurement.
{"formula": "Sr2Pd5As3", "space_group": "Ibam", "property": "plasma frequency and Fermi velocity", "method": {"name": "r²SCAN", "program": "The DFT code and BoltzTraP2 26.3.1", "known_error": "In our tests on 28 metals, its plasma frequencies missed the measured ones by 13% in the median and were mostly too high, most of all in the magnets Fe and FeSn, at 1.7 and 2.6 times the measured."}, "notes": ["BoltzTraP2 interpolated the bands from 1718 irreducible k-points. The sums over the Fermi surface are at 300 K, without spin–orbit coupling. The plasma frequency is Drude's, unscreened. All electrons are taken to have one mean free path λ, which isn't calculated. Correlations that make electrons heavier are left out."], "structure": {"cell": {"a": 9.996, "b": 12.527, "c": 6.389}, "sites": [["Sr", "8j", 0.2449, 0.3728, 0], ["Pd", "4a", 0, 0, 0.25], ["Pd", "8g", 0, 0.2262, 0.25], ["Pd", "8j", 0.1191, 0.6179, 0], ["As", "4b", 0.5, 0, 0.25], ["As", "8j", 0.1339, 0.1222, 0]], "relaxed_in": "r²SCAN", "starting_structure": "a calculated one from the Alexandria database"}, "values": {"plasma_frequency_eV": 2.4, "rms_fermi_velocity_1e5_m_per_s": 2.71, "resistivity_times_mean_free_path_1e-16_ohm_m2": 25.1, "lowest_plasma_frequency_eV": 1.75, "highest_plasma_frequency_eV": 3.03, "resistivity_times_mean_free_path_along_best_axis_1e-16_ohm_m2": 16.7, "resistivity_times_mean_free_path_along_worst_axis_1e-16_ohm_m2": 41.4}, "ground_state": {"method": "r²SCAN", "program": "dft", "energy_above_hull_meV_per_atom": 50, "magnetic_order": "none"}, "notes_on_the_results": {"notes": ["The plasma frequency is 3.03 eV along c, 2.25 along b and 1.75 along a, with a root mean square of 2.40. On their own k-mesh, these sums have 0.60 states per eV and atom at the Fermi level.", "The resistivity times λ is 16.7 × 10⁻¹⁶ Ω m² along c, 28.4 along b and 41.4 along a, with a harmonic mean of 25.1."]}, "run_times": {"this_property": ["r²SCAN single point with band energies, 11 runs (20 atoms, 144 k-points): from 29 s (bands at 38 k-points) to 3.0 min (bands at 698 k-points) on 16 vCPUs, summing to 16 min.", "BoltzTraP2, band interpolation and Boltzmann transport, 5 runs (20 atoms, 10 bands): from 3 s (38 irreducible k-points) to 14 s (1,718 irreducible k-points) on 4 vCPUs, summing to 27 s.", "Together these used 4.3 vCPU-hours."]}}